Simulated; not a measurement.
{"formula": "ZnSnSb2", "space_group": "I-42d", "property": "orbital make-up of the electronic states", "method": {"name": "r²SCAN+rVV10, with Löwdin's projections of the states", "program": "our DFT code", "known_error": "In our tests on 61 crystals, our DFT code and VASP agreed within 0.05 eV on a centre and 1 point on a share nine times in ten, but another choice of orbitals often changes a share by 10 to 60% of itself, and typically moves a centre by 0.1 eV, or by 0.3 for an early metal's d and 0.7 for a metal's p."}, "notes": ["Our DFT code projects the states on free atoms' orbitals, made orthogonal by Löwdin's method, and our own script averages over energy, so counts and shares are approximate.", "A shell's centre is the mean energy of the middle 80% of its filled states, over all its element's atoms, and its marks are the means around their 10% and 90% points. Its count includes its share of the bonds, so a formally empty shell has one too.", "In our tests against measurement (in arXiv:1505.05245 and arXiv:2007.11150), r²SCAN put the d states of Zn and Cd 1.6 to 3.2 eV too high.", "Energies are from the valence-band top, and states are counted down to −17 eV. A shell may have gaps between its marks, so its centre is a mean and needn't be a level. Weight in a distant band can pull a mark far out, and the centre too.", "The shares of the highest filled and the lowest empty state are means over any states that are degenerate with them. Those within 0.3 eV can differ, since a flatter band nearby can outweigh that state.", "The rest of the states lies in shells that aren't named, such as most elements' outer s, or in no orbital, as between the atoms. Most metals' empty p shells aren't projected on, so their neighbours' counts and shares take in part of that weight.", "These states are calculated without spin–orbit coupling, which would split Sb 5p and Sn 5p, and could mix or swap the make-up of the band edges.", "The remaining notes are on the crystal's structure and ground state.", "With spin–orbit coupling a gap in r²SCAN+rVV10 is usually too narrow, so it needn't be nearer the real one than the gap without."], "caution": "Some of these results are doubtful; see the notes after them.", "values": {"filled_shells": {"Zn 3d": {"electrons_per_atom": 10.0, "centre_eV": -7.39, "lower_mark_eV": -7.6, "upper_mark_eV": -7.1}, "Sn 5s": {"electrons_per_atom": 1.4, "centre_eV": -8.13, "lower_mark_eV": -11.1, "upper_mark_eV": -5.2}, "Sn 5p": {"electrons_per_atom": 2.4, "centre_eV": null, "lower_mark_eV": null, "upper_mark_eV": -1.6}, "Sb 5s": {"electrons_per_atom": 1.7, "centre_eV": -9.55, "lower_mark_eV": -11.1, "upper_mark_eV": -4.7}, "Sb 5p": {"electrons_per_atom": 3.8, "centre_eV": -2.81, "lower_mark_eV": -6.3, "upper_mark_eV": -1.0}}, "shares_within_0.3_eV_of_the_valence_band_top_percent": {"Sb 5p": 82, "Sn 5p": 9, "Zn 3d": 2, "Sb 5s": 2, "the rest": 6}, "shares_within_0.3_eV_of_the_conduction_band_bottom_percent": {"Sb 5p": 40, "Sn 5s": 24, "Sb 5s": 14, "Sn 5p": 7, "the rest": 15}, "shares_of_the_highest_filled_state_percent": {"Sb 5p": 83, "Sn 5p": 6, "Zn 3d": 2, "Sb 5s": 2, "the rest": 6}, "shares_of_the_lowest_empty_state_percent": {"Sb 5s": 32, "Sn 5s": 27, "Sb 5p": 18, "the rest": 23}}, "structure": {"cell": {"a": 6.28, "c": 12.601}, "sites": [["Zn", "4a", 0, 0, 0], ["Sn", "4b", 0, 0, 0.5], ["Sb", "8d", 0.2233, 0.25, 0.125]], "relaxed_in": "r²SCAN+rVV10", "starting_structure": "a calculated one from the Materials Project"}, "ground_state": {"method": "r²SCAN+rVV10", "program": "our DFT code", "energy_above_hull_meV_per_atom": 0, "magnetic_order": "none"}, "notes_on_the_results": {"notes": ["Part of Sn 5p lies far down, among the s bands, which pull its lower mark down to −9.9 eV, and can pull its centre too, which comes out at −3.87 eV, so neither is given as a value.", "At the conduction-band bottom the band is so light that few k-points lie near it, so the shares within 0.3 eV of it may be off by 10 points.", "The remaining notes are on the crystal's structure and ground state.", "In r²SCAN+rVV10, a gap as narrow as this crystal's is often half the real one, or less."]}, "run_times": {"this_property": ["Our DFT code, r²SCAN+rVV10 single point with density of states (8 atoms, 5×5×5 k-mesh, 10×10×10 k-mesh for the density of states): 50 s on 16 vCPUs (Intel Xeon)."]}}